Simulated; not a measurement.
{"material": "amorphous SiO₂/largely crystalline HfO₂ with an oxide layer of Sn", "family": "dipole layers between amorphous silica and largely crystalline hafnia", "design": {"dopant": "Sn", "codopant": null, "share": 50}, "added_cations_1e14_per_cm2": {"Sn": 7.26}, "method": "Learned potentials made this structure. NEP89 quenched the two films, and PET-MAD relaxed them, and then, with every mass set to 25 u, melted the middle of the stack at 5000 K, held it at 3200 K for 4.5 ps, cooled it to 1400 K in 9 ps and then to 100 K, and relaxed it. r²SCAN at 500 eV (PAW, Γ point, dipole correction) then relaxed it for up to 12 steps, towards 0.12 eV/Å. Atoms tagged 0 stayed where the potentials put them, and those tagged 2 moved as one body. The undoped stacks' and crystalline oxides' values were calculated beforehand in the DFT code, with the same PAW files. A threshold shift is the vacuum step of a blank, which is the same stack with a layer of HfO₂, less this stack's.", "check_against_measurements": "This method missed its check: for six elements, differences between mean shifts were 0.32 V off, where 0.25 was allowed and predicting no change gives 0.44. That supports a large change's direction, and not its size. The other quantities are unchecked. No measured shift was compared for Sn.", "limits": "There is no silicon channel, gate metal or fixed charge, and the layer was put at the interface by hand. The potentials have no explicit long-range electrostatics. PET-MAD's energies favour large dipoles more than r²SCAN's do, so it probably exaggerates differences between layers. The slab's free faces can set its gap. The melt's height is fixed by an assumed volume for each oxide, which the added thickness mostly repeats.", "note": "This is one small glass. Its step scatters from glass to glass by 0.6 to 1.2 V, depending on the layer, so only the mean of many is a prediction. A state's shares are as the DFT code divides it among the atoms, and another division would give other shares.", "zero_of_the_shifts": "The blank only adds HfO₂ to HfO₂, which should shift nothing, yet its vacuum step lies 0.26 ± 0.05 V from that of the stack with no layer, for an unknown cause. So the zero of these shifts is unsure by about that much, and those from the blank were mostly more negative than the measured ones. This layer's mean shift is negative from the blank and positive from the stack with no layer, so the calculation doesn't show which way it moves a threshold.", "threshold_shift_of_all_cells_V": {"mean": -0.005, "standard_error": 0.066, "cells": 121, "mean_from_the_stack_with_no_layer": 0.246}, "r2SCAN": {"vacuum_step_hafnia_less_silica_eV": -0.775, "slab_gap_eV": 2.487, "highest_filled_state_shares": {"O": 0.95, "Si": 0.0, "Hf": 0.04, "Sn": 0.0}, "lowest_empty_state_shares": {"O": 0.61, "Si": 0.03, "Hf": 0.03, "Sn": 0.33}, "threshold_shift_V": -0.223, "largest_force_left_eV_per_angstrom": 0.226, "dopants": {"Sn": {"effective_coordination_number": 5.02, "oxygen_bond_angstrom": 2.034, "share_of_its_oxygens_on_Si": 0.52, "share_of_its_oxygens_on_Hf": 0.38}}, "Si_O_Si_bridges": 39, "oxygens_on_one_Si": 18, "O_O_bonds": 0}, "structure_from_the_learned_potentials": {"cell_angstrom": [10.5, 10.5, 30.0], "elements": "O O Si Si Si Si O Si O O O Si O O O O O O O O Si Si Si Si O O O O O O O Si O O O O O O Si O Si O O O Si Si Si Si O O Si Si Si O O O Si O O O O O O Si Si Si O O O O O O Hf O O O Hf O Hf O O Hf Hf O Hf O O O O Hf O Hf Hf O O O O O O O O O O O O O O O O Hf O O Hf Hf O Hf O O O O Hf Hf Hf O Hf Hf Hf Hf O O O O O O Hf O O O O Hf Hf O O Hf Sn Sn O O Sn O O O Sn Sn O O O O O Sn O O O O O Sn Sn O", "tags": "010000111110011101010010010000100010011011011011111011111011000100110000112111222221222122211122112221212111111212222112121212211211222112112121111111111111111111111111", "positions_angstrom": [[1.488, 1.186, 7.234], [3.298, 1.369, 10.091], [5.208, 3.607, 6.578], [2.001, 6.512, 8.799], [0.108, 1.765, 7.928], [2.524, 10.424, 7.008], [0.521, 6.665, 11.96], [5.645, 9.393, 14.772], [2.143, 3.087, 11.558], [5.463, 9.677, 13.165], [5.686, 0.197, 15.735], [10.142, 4.735, 8.228], [2.964, 9.984, 8.527], [8.967, 7.631, 10.436], [4.671, 9.746, 10.616], [8.406, 8.155, 18.448], [0.076, 7.246, 5.434], [9.395, 8.414, 12.989], [6.92, 10.474, 6.447], [7.207, 8.744, 14.765], [5.449, 0.636, 6.78], [6.545, 5.991, 6.72], [4.716, 6.12, 11.794], [3.738, 6.014, 6.443], [5.057, 3.62, 8.194], [6.741, 4.004, 10.284], [7.717, 6.801, 5.964], [5.443, 2.107, 6.101], [2.614, 6.814, 5.61], [1.752, 9.341, 6.076], [2.267, 7.302, 10.152], [5.653, 4.68, 9.258], [9.348, 0.839, 7.419], [1.266, 7.563, 7.803], [7.188, 9.483, 11.168], [9.539, 5.99, 7.408], [3.376, 6.123, 8.028], [5.52, 7.502, 11.592], [8.272, 3.537, 10.392], [9.103, 8.836, 6.549], [5.705, 9.099, 11.685], [0.616, 1.924, 9.516], [10.342, 3.314, 7.448], [0.609, 10.277, 14.147], [5.824, 4.049, 13.906], [9.23, 7.217, 6.364], [1.834, 1.818, 10.607], [6.823, 8.596, 18.763], [4.629, 5.322, 10.361], [9.15, 4.501, 9.472], [1.649, 10.286, 12.942], [4.172, 0.146, 9.406], [1.99, 7.318, 11.744], [8.34, 1.966, 10.013], [9.068, 3.364, 11.893], [2.01, 8.844, 12.303], [9.476, 7.223, 11.936], [7.96, 9.428, 8.644], [9.65, 10.073, 10.529], [3.001, 0.611, 13.243], [6.523, 4.466, 6.152], [3.907, 4.44, 6.015], [3.986, 0.092, 6.261], [8.412, 9.133, 10.153], [1.427, 7.761, 6.186], [8.323, 10.082, 7.217], [5.529, 5.283, 12.916], [3.213, 6.439, 12.346], [5.176, 6.732, 6.253], [1.083, 5.178, 8.839], [6.45, 5.825, 8.37], [5.37, 0.556, 8.4], [7.484, 0.969, 20.426], [8.593, 0.923, 13.327], [7.491, 4.228, 22.743], [0.442, 8.366, 19.608], [3.418, 7.875, 16.933], [6.098, 2.143, 19.466], [7.492, 8.009, 24.122], [0.496, 6.762, 22.541], [3.991, 4.234, 22.753], [5.742, 5.345, 23.026], [3.989, 8.012, 24.128], [1.884, 9.227, 16.998], [5.742, 0.1, 23.035], [0.491, 4.233, 22.752], [9.241, 1.463, 24.515], [4.117, 0.348, 18.389], [2.24, 1.468, 24.522], [3.991, 2.764, 24.146], [5.741, 1.465, 24.513], [0.497, 6.655, 20.452], [5.521, 4.097, 19.347], [3.86, 3.252, 20.344], [2.241, 9.16, 24.559], [2.241, 3.912, 24.566], [8.787, 2.388, 19.765], [2.185, 0.406, 20.921], [9.238, 3.908, 24.564], [0.494, 9.487, 22.743], [3.984, 1.515, 22.559], [6.167, 8.03, 17.356], [2.24, 6.718, 24.506], [10.088, 7.233, 16.63], [7.49, 1.51, 22.557], [9.314, 0.168, 20.896], [1.957, 4.036, 17.236], [0.364, 0.419, 18.354], [7.432, 3.736, 14.21], [5.898, 1.178, 17.447], [0.586, 5.521, 18.762], [3.979, 6.763, 22.542], [10.449, 8.977, 17.822], [0.493, 8.01, 24.127], [5.743, 9.156, 24.554], [2.241, 0.106, 23.04], [7.491, 9.483, 22.736], [3.448, 7.913, 18.917], [5.654, 5.359, 20.885], [3.99, 9.487, 22.743], [2.349, 0.693, 17.487], [0.491, 2.763, 24.147], [3.947, 1.261, 20.34], [9.242, 6.713, 24.494], [0.426, 1.342, 20.249], [9.241, 5.344, 23.026], [2.241, 5.35, 23.031], [4.336, 6.863, 20.317], [5.629, 0.251, 21.0], [5.744, 3.91, 24.565], [9.327, 5.561, 20.778], [2.235, 2.009, 18.999], [5.739, 6.716, 24.493], [0.493, 1.515, 22.56], [7.491, 2.761, 24.143], [2.295, 5.718, 20.818], [4.78, 3.01, 17.59], [9.24, 9.153, 24.552], [7.349, 2.275, 16.742], [9.298, 4.232, 19.239], [9.243, 0.1, 23.036], [0.119, 4.748, 14.654], [7.49, 6.757, 22.539], [2.279, 4.116, 19.282], [7.512, 4.181, 16.466], [3.179, 2.554, 13.189], [7.289, 4.676, 18.464], [2.924, 1.694, 15.941], [3.567, 3.611, 16.135], [7.843, 5.913, 15.543], [5.417, 4.376, 15.478], [9.108, 9.554, 16.26], [9.34, 1.2, 11.551], [7.991, 7.695, 16.39], [0.545, 3.373, 20.125], [4.04, 5.376, 18.811], [2.834, 4.052, 14.363], [4.462, 8.43, 15.3], [6.005, 7.993, 19.995], [9.07, 4.63, 13.548], [2.318, 6.446, 16.309], [6.969, 10.269, 18.726], [5.142, 2.713, 13.306], [9.501, 4.24, 17.18], [8.489, 6.015, 12.354], [0.563, 5.452, 16.524], [9.131, 9.817, 14.306], [1.002, 0.816, 11.716]]}, "structure_after_r2SCAN": {"cell_angstrom": [10.5, 10.5, 30.0], "elements": "O O Si Si Si Si O Si O O O Si O O O O O O O O Si Si Si Si O O O O O O O Si O O O O O O Si O Si O O O Si Si Si Si O O Si Si Si O O O Si O O O O O O Si Si Si O O O O O O Hf O O O Hf O Hf O O Hf Hf O Hf O O O O Hf O Hf Hf O O O O O O O O O O O O O O O O Hf O O Hf Hf O Hf O O O O Hf Hf Hf O Hf Hf Hf Hf O O O O O O Hf O O O O Hf Hf O O Hf Sn Sn O O Sn O O O Sn Sn O O O O O Sn O O O O O Sn Sn O", "tags": "010000111110011101010010010000100010011011011011111011111011000100110000112111222221222122211122112221212111111212222112121212211211222112112121111111111111111111111111", "positions_angstrom": [[1.488, 1.186, 7.234], [3.32, 1.359, 10.112], [5.208, 3.607, 6.578], [2.001, 6.512, 8.799], [0.108, 1.765, 7.928], [2.524, 10.424, 7.008], [0.466, 6.428, 11.825], [5.546, 9.152, 14.582], [2.096, 2.885, 11.774], [5.376, 9.585, 13.03], [5.555, -0.084, 15.576], [10.142, 4.735, 8.228], [2.964, 9.984, 8.527], [8.974, 7.516, 10.324], [4.657, 9.637, 10.524], [8.312, 7.882, 18.194], [0.076, 7.246, 5.434], [9.391, 8.121, 12.964], [6.92, 10.474, 6.447], [7.101, 8.503, 14.534], [5.449, 0.636, 6.78], [6.545, 5.991, 6.72], [4.635, 5.98, 11.774], [3.738, 6.014, 6.443], [5.057, 3.62, 8.194], [6.74, 3.974, 10.26], [7.717, 6.801, 5.964], [5.443, 2.107, 6.101], [2.614, 6.814, 5.61], [1.752, 9.341, 6.076], [2.276, 7.272, 10.16], [5.653, 4.68, 9.258], [9.348, 0.839, 7.419], [1.266, 7.563, 7.803], [7.162, 9.267, 11.133], [9.539, 5.99, 7.408], [3.376, 6.123, 8.028], [5.43, 7.365, 11.575], [8.267, 3.492, 10.346], [9.103, 8.836, 6.549], [5.651, 8.953, 11.588], [0.633, 1.9, 9.541], [10.342, 3.314, 7.448], [0.447, 10.217, 14.044], [5.707, 3.863, 13.827], [9.23, 7.217, 6.364], [1.852, 1.749, 10.672], [6.715, 8.295, 18.487], [4.566, 5.245, 10.319], [9.153, 4.485, 9.466], [1.547, 10.113, 12.885], [4.172, 0.146, 9.406], [1.92, 7.142, 11.729], [8.349, 1.934, 9.902], [9.054, 3.26, 11.841], [1.845, 8.627, 12.354], [9.439, 7.022, 11.807], [7.96, 9.428, 8.644], [9.62, 9.947, 10.549], [2.929, 0.342, 13.217], [6.523, 4.466, 6.152], [3.907, 4.44, 6.015], [3.986, 0.092, 6.261], [8.396, 9.02, 10.121], [1.427, 7.761, 6.186], [8.323, 10.082, 7.217], [5.477, 5.093, 12.824], [3.14, 6.281, 12.339], [5.176, 6.732, 6.253], [1.083, 5.178, 8.839], [6.45, 5.825, 8.37], [5.37, 0.556, 8.4], [7.315, 0.665, 20.173], [8.454, 0.755, 13.11], [7.317, 3.931, 22.47], [0.359, 8.125, 19.336], [3.306, 7.673, 16.686], [5.91, 1.851, 19.231], [7.318, 7.712, 23.849], [0.322, 6.465, 22.267], [3.817, 3.937, 22.479], [5.568, 5.048, 22.753], [3.816, 7.715, 23.854], [1.804, 9.042, 16.714], [5.568, -0.197, 22.761], [0.317, 3.936, 22.479], [9.067, 1.166, 24.242], [3.909, 0.146, 18.033], [2.066, 1.171, 24.249], [3.817, 2.467, 23.873], [5.568, 1.168, 24.239], [0.32, 6.417, 20.199], [5.349, 3.801, 19.1], [3.692, 2.963, 20.092], [2.068, 8.863, 24.286], [2.067, 3.615, 24.292], [8.585, 2.114, 19.53], [2.014, 0.091, 20.643], [9.064, 3.611, 24.291], [0.32, 9.19, 22.469], [3.81, 1.218, 22.286], [6.097, 7.698, 17.078], [2.066, 6.421, 24.232], [10.082, 7.007, 16.385], [7.316, 1.213, 22.284], [9.148, -0.133, 20.606], [1.709, 3.698, 17.072], [0.234, 0.204, 18.037], [7.327, 3.513, 14.064], [5.746, 0.961, 17.221], [0.408, 5.265, 18.535], [3.805, 6.466, 22.268], [10.376, 8.761, 17.565], [0.319, 7.713, 23.854], [5.569, 8.859, 24.281], [2.067, -0.191, 22.767], [7.317, 9.186, 22.463], [3.369, 7.669, 18.644], [5.467, 5.084, 20.614], [3.816, 9.19, 22.469], [2.185, 0.598, 17.123], [0.317, 2.466, 23.874], [3.774, 0.966, 20.074], [9.068, 6.416, 24.221], [0.264, 1.038, 19.994], [9.067, 5.047, 22.753], [2.067, 5.053, 22.758], [4.195, 6.588, 20.062], [5.444, -0.057, 20.719], [5.57, 3.613, 24.292], [9.164, 5.288, 20.524], [2.071, 1.732, 18.763], [5.566, 6.419, 24.22], [0.319, 1.218, 22.286], [7.317, 2.464, 23.87], [2.115, 5.45, 20.551], [4.612, 2.806, 17.334], [9.066, 8.856, 24.279], [7.209, 2.034, 16.534], [9.126, 3.95, 19.023], [9.069, -0.197, 22.762], [0.07, 4.504, 14.487], [7.316, 6.46, 22.265], [2.087, 3.828, 19.094], [7.382, 3.946, 16.272], [3.034, 2.279, 13.503], [7.128, 4.429, 18.251], [2.774, 1.738, 15.597], [3.456, 3.873, 16.09], [7.898, 5.666, 15.295], [5.419, 4.352, 15.404], [9.0, 9.306, 16.025], [9.365, 1.156, 11.424], [7.942, 7.466, 16.127], [0.358, 3.071, 19.889], [3.864, 5.074, 18.514], [2.897, 4.085, 14.238], [4.37, 8.153, 15.054], [5.888, 7.68, 19.71], [8.93, 4.551, 13.502], [2.402, 6.008, 16.184], [6.802, 9.973, 18.453], [5.006, 2.502, 13.375], [9.347, 3.981, 16.966], [8.408, 5.832, 12.17], [0.441, 5.189, 16.354], [8.991, 9.66, 14.08], [0.985, 0.634, 11.63]]}, "run_times": ["melt and quench of 2 cells with the learned potential PET-MAD, 64 runs (168 atoms): 2,210 to 6,397 s each on 4 vCPUs (AMD EPYC, Intel Xeon).", "r²SCAN relaxation, 126 runs (168 atoms): 108 to 1,826 s each on 16 vCPUs (AMD EPYC, Intel Xeon).", "HSE06 single point, 4 runs (168 atoms): 455 to 894 s each on 16 vCPUs (AMD EPYC, Intel Xeon)."]}